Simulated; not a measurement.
{"material": "amorphous SiO₂/largely crystalline HfO₂ with an oxide layer of 75% Ba and 25% Lu", "family": "dipole layers between amorphous silica and largely crystalline hafnia", "design": {"dopant": "Ba", "codopant": "Lu", "share": 25}, "added_cations_1e14_per_cm2": {"Ba": 5.44, "Lu": 1.81}, "method": "Learned potentials made this structure. NEP89 quenched the two films, and PET-MAD relaxed them, and then, with every mass set to 25 u, melted the middle of the stack at 5000 K, held it at 3200 K for 4.5 ps, cooled it to 1400 K in 9 ps and then to 100 K, and relaxed it. r²SCAN at 500 eV (PAW, Γ point, dipole correction) then relaxed it for up to 12 steps, towards 0.12 eV/Å. Atoms tagged 0 stayed where the potentials put them, and those tagged 2 moved as one body. The undoped stacks' and crystalline oxides' values were calculated beforehand in the DFT code, with the same PAW files. A threshold shift is the vacuum step of a blank, which is the same stack with a layer of HfO₂, less this stack's.", "check_against_measurements": "This method missed its check: for six elements, differences between mean shifts were 0.32 V off, where 0.25 was allowed and predicting no change gives 0.44. That supports a large change's direction, and not its size. The other quantities are unchecked. No measured shift was compared for Ba. No measured shift was compared for Lu.", "limits": "There is no silicon channel, gate metal or fixed charge, and the layer was put at the interface by hand. The potentials have no explicit long-range electrostatics. PET-MAD's energies favour large dipoles more than r²SCAN's do, so it probably exaggerates differences between layers. The slab's free faces can set its gap. The melt's height is fixed by an assumed volume for each oxide, which the added thickness mostly repeats.", "note": "This is one small glass. Its step scatters from glass to glass by 0.6 to 1.2 V, depending on the layer, so only the mean of many is a prediction. A state's shares are as the DFT code divides it among the atoms, and another division would give other shares.", "zero_of_the_shifts": "The blank only adds HfO₂ to HfO₂, which should shift nothing, yet its vacuum step lies 0.26 ± 0.05 V from that of the stack with no layer, for an unknown cause. So the zero of these shifts is unsure by about that much, and those from the blank were mostly more negative than the measured ones.", "threshold_shift_of_all_cells_V": {"mean": -1.091, "standard_error": 0.083, "cells": 128, "mean_from_the_stack_with_no_layer": -0.827}, "r2SCAN": {"vacuum_step_hafnia_less_silica_eV": 0.462, "slab_gap_eV": 3.29, "highest_filled_state_shares": {"O": 0.95, "Si": 0.0, "Hf": 0.05, "Lu": 0.0, "Ba": 0.0}, "lowest_empty_state_shares": {"O": 0.66, "Si": 0.25, "Hf": 0.01, "Lu": 0.01, "Ba": 0.07}, "threshold_shift_V": -1.633, "largest_force_left_eV_per_angstrom": 0.094, "dopants": {"Ba": {"effective_coordination_number": 5.32, "oxygen_bond_angstrom": 2.668, "share_of_its_oxygens_on_Si": 0.62, "share_of_its_oxygens_on_Hf": 0.48}, "Lu": {"effective_coordination_number": 5.46, "oxygen_bond_angstrom": 2.232, "share_of_its_oxygens_on_Si": 0.56, "share_of_its_oxygens_on_Hf": 0.56}}, "Si_O_Si_bridges": 41, "oxygens_on_one_Si": 14, "O_O_bonds": 0}, "structure_from_the_learned_potentials": {"cell_angstrom": [10.5, 10.5, 29.0], "elements": "O O O O O Si Si O O O O O O O Si O O Si O O O Si Si Si Si O O Si O O O Si O Si O O O O O O O Si O O O Si O Si O O Si Si O O Si O Si O O Si Si O O O Si O Si O O Si O Si Hf Hf Hf Hf Hf O O O O Hf O O Hf O Hf Hf Hf O O O O Hf O Hf O O O O O O O O O O O O O O O Hf Hf O Hf O Hf O O O Hf O Hf O O O O Hf O Hf O Hf Hf Hf O O O O O O O O O Hf Lu O O O O Lu Ba O Ba O Ba O O O Ba Ba Ba", "tags": "11101111001111100001111010001011000001101101100001000001001011000110000121212121212221212211122211122221221121121221221211112211111121221221221111111111111111111", "positions_angstrom": [[5.146, 7.399, 11.379], [2.619, 10.016, 10.381], [2.262, 4.472, 9.82], [6.349, 4.383, 5.581], [6.82, 9.103, 8.902], [5.721, 8.626, 12.307], [8.939, 1.394, 13.378], [7.165, 4.821, 16.98], [3.03, 7.819, 5.933], [0.044, 4.913, 8.311], [9.735, 2.55, 14.288], [8.314, 7.188, 17.312], [0.924, 7.04, 15.804], [6.07, 8.25, 13.789], [2.813, 9.894, 12.006], [4.617, 9.996, 6.101], [5.6, 1.878, 5.587], [1.66, 4.864, 8.368], [2.139, 3.711, 7.335], [4.668, 5.034, 10.637], [7.986, 0.675, 10.154], [8.547, 5.634, 17.017], [2.631, 9.879, 8.788], [7.954, 4.515, 5.845], [5.932, 6.089, 10.702], [3.749, 8.804, 8.282], [10.024, 2.492, 7.267], [2.183, 3.877, 5.714], [4.205, 2.511, 9.988], [4.959, 3.397, 7.66], [10.494, 0.462, 9.593], [0.394, 5.718, 15.025], [3.728, 3.622, 5.284], [8.817, 10.15, 5.981], [9.662, 0.844, 5.249], [1.021, 2.878, 5.119], [1.15, 9.013, 8.28], [0.325, 6.0, 13.446], [6.422, 6.527, 9.205], [2.187, 6.271, 7.772], [7.087, 5.591, 11.648], [3.535, 3.863, 10.667], [5.723, 0.973, 8.06], [9.209, 8.791, 9.875], [2.422, 0.74, 12.816], [6.803, 7.678, 8.132], [1.872, 5.429, 5.306], [10.202, 9.527, 8.764], [5.679, 7.827, 6.963], [4.498, 9.756, 12.221], [5.149, 3.364, 6.033], [10.038, 2.383, 5.639], [9.385, 9.998, 7.482], [8.171, 4.303, 7.46], [5.798, 0.552, 6.478], [3.126, 0.898, 8.236], [9.48, 3.697, 8.209], [8.848, 3.365, 5.099], [9.761, 1.605, 11.896], [4.233, 8.568, 6.768], [7.723, 9.588, 10.117], [9.275, 2.95, 9.647], [7.244, 10.468, 6.098], [8.555, 5.945, 5.328], [9.135, 7.288, 6.048], [3.087, 3.592, 12.191], [4.444, 1.954, 8.465], [8.223, 7.359, 7.407], [0.26, 7.228, 6.226], [1.817, 6.752, 6.261], [8.934, 8.699, 5.246], [9.419, 1.466, 10.313], [1.05, 1.244, 23.465], [8.353, 8.302, 19.202], [3.645, 2.994, 22.38], [1.045, 8.192, 20.014], [8.893, 6.494, 22.357], [3.704, 3.008, 20.294], [2.528, 4.742, 22.084], [6.427, 8.269, 19.296], [7.773, 4.744, 22.072], [3.473, 4.314, 16.095], [5.015, 2.998, 23.853], [7.458, 9.988, 23.89], [6.31, 1.242, 23.476], [4.804, 1.107, 17.251], [3.646, 6.495, 22.377], [6.165, 3.064, 17.161], [8.891, 9.993, 22.356], [2.202, 2.991, 23.901], [9.299, 5.432, 15.513], [1.229, 6.048, 19.94], [4.36, 3.816, 17.894], [6.31, 4.743, 23.473], [10.26, 2.993, 23.832], [1.054, 4.741, 23.467], [2.491, 1.272, 18.547], [8.032, 9.948, 17.79], [1.244, 3.493, 19.567], [5.055, 1.25, 21.895], [5.055, 8.244, 21.893], [7.459, 6.494, 23.888], [2.2, 6.494, 23.894], [4.642, 7.591, 17.537], [7.774, 8.243, 22.069], [10.302, 1.247, 21.875], [0.972, 1.322, 15.854], [8.971, 6.504, 20.188], [10.303, 8.248, 21.877], [2.712, 9.417, 16.179], [9.223, 2.853, 20.175], [6.311, 8.241, 23.472], [2.792, 7.421, 16.824], [7.458, 2.995, 23.89], [1.054, 8.245, 23.464], [3.862, 6.362, 20.26], [3.643, 9.997, 22.376], [5.014, 9.997, 23.848], [5.382, 3.604, 15.384], [2.199, 9.994, 23.897], [4.459, 1.384, 19.428], [9.626, 4.703, 17.844], [2.845, 0.835, 16.643], [6.387, 2.004, 19.097], [10.261, 6.495, 23.831], [5.014, 6.495, 23.853], [8.013, 2.167, 16.978], [4.526, 8.117, 19.542], [4.133, 10.042, 20.146], [2.896, 4.752, 19.445], [3.145, 2.394, 15.237], [10.134, 4.784, 19.821], [8.891, 2.994, 22.357], [0.772, 1.46, 19.902], [2.527, 1.246, 22.082], [10.302, 4.742, 21.879], [8.711, 10.091, 20.24], [2.529, 8.247, 22.084], [5.053, 4.748, 21.894], [1.248, 4.299, 15.329], [10.258, 9.999, 23.83], [7.774, 1.243, 22.079], [2.546, 8.181, 18.716], [8.215, 1.101, 18.898], [1.441, 2.317, 13.917], [3.62, 6.12, 15.304], [2.505, 5.442, 17.582], [7.422, 1.891, 13.236], [9.242, 10.397, 13.891], [10.019, 2.78, 16.554], [10.229, 9.502, 16.313], [1.265, 10.124, 20.348], [7.529, 4.49, 13.789], [1.978, 8.614, 12.471], [6.243, 8.903, 16.263], [10.31, 8.42, 18.59], [10.184, 1.301, 18.244], [7.121, 9.138, 11.544], [2.997, 6.336, 12.851], [4.921, 1.81, 13.242], [9.901, 8.272, 12.561]]}, "structure_after_r2SCAN": {"cell_angstrom": [10.5, 10.5, 29.0], "elements": "O O O O O Si Si O O O O O O O Si O O Si O O O Si Si Si Si O O Si O O O Si O Si O O O O O O O Si O O O Si O Si O O Si Si O O Si O Si O O Si Si O O O Si O Si O O Si O Si Hf Hf Hf Hf Hf O O O O Hf O O Hf O Hf Hf Hf O O O O Hf O Hf O O O O O O O O O O O O O O O Hf Hf O Hf O Hf O O O Hf O Hf O O O O Hf O Hf O Hf Hf Hf O O O O O O O O O Hf Lu O O O O Lu Ba O Ba O Ba O O O Ba Ba Ba", "tags": "11101111001111100001111010001011000001101101100001000001001011000110000121212121212221212211122211122221221121121221221211112211111121221221221111111111111111111", "positions_angstrom": [[5.278, 7.324, 11.297], [2.698, 10.044, 10.334], [2.3, 4.481, 9.798], [6.349, 4.383, 5.581], [6.83, 9.102, 8.891], [5.803, 8.535, 12.265], [9.147, 1.299, 13.335], [7.559, 4.668, 16.617], [3.03, 7.819, 5.933], [0.044, 4.913, 8.311], [9.984, 2.43, 14.219], [8.604, 7.082, 17.097], [1.41, 6.956, 15.386], [6.255, 8.13, 13.703], [2.858, 9.84, 11.955], [4.617, 9.996, 6.101], [5.6, 1.878, 5.587], [1.66, 4.864, 8.368], [2.139, 3.711, 7.335], [4.752, 4.96, 10.582], [8.031, 0.688, 10.103], [8.886, 5.561, 16.73], [2.626, 9.886, 8.762], [7.954, 4.515, 5.845], [6.029, 6.005, 10.638], [3.749, 8.804, 8.282], [10.024, 2.492, 7.267], [2.183, 3.877, 5.714], [4.202, 2.47, 9.96], [4.959, 3.397, 7.66], [10.529, 0.477, 9.524], [0.71, 5.641, 14.738], [3.728, 3.622, 5.284], [8.817, 10.15, 5.981], [9.662, 0.844, 5.249], [1.021, 2.878, 5.119], [1.15, 9.013, 8.28], [0.577, 5.827, 13.14], [6.444, 6.469, 9.126], [2.187, 6.271, 7.772], [7.231, 5.5, 11.51], [3.572, 3.844, 10.634], [5.723, 0.973, 8.06], [9.219, 8.794, 9.863], [2.598, 0.722, 12.711], [6.803, 7.678, 8.132], [1.872, 5.429, 5.306], [10.202, 9.527, 8.764], [5.679, 7.827, 6.963], [4.522, 9.587, 12.204], [5.149, 3.364, 6.033], [10.038, 2.383, 5.639], [9.385, 9.998, 7.482], [8.171, 4.303, 7.46], [5.798, 0.552, 6.478], [3.113, 0.901, 8.162], [9.48, 3.697, 8.209], [8.848, 3.365, 5.099], [9.9, 1.568, 11.827], [4.233, 8.568, 6.768], [7.748, 9.606, 10.096], [9.295, 2.957, 9.641], [7.244, 10.468, 6.098], [8.555, 5.945, 5.328], [9.135, 7.288, 6.048], [3.133, 3.566, 12.147], [4.428, 1.94, 8.44], [8.223, 7.359, 7.407], [0.26, 7.228, 6.226], [1.817, 6.752, 6.261], [8.934, 8.699, 5.246], [9.473, 1.464, 10.282], [1.513, 1.069, 23.128], [8.76, 8.147, 18.934], [4.108, 2.819, 22.043], [1.486, 8.019, 19.685], [9.356, 6.319, 22.02], [4.09, 2.814, 19.961], [2.991, 4.568, 21.747], [6.83, 8.364, 18.934], [8.236, 4.57, 21.735], [3.918, 4.205, 15.814], [5.479, 2.823, 23.516], [7.921, 9.814, 23.553], [6.773, 1.068, 23.139], [5.26, 1.008, 16.889], [4.109, 6.321, 22.04], [6.575, 2.884, 16.898], [9.354, 9.819, 22.019], [2.665, 2.817, 23.564], [9.613, 5.55, 15.218], [1.682, 5.884, 19.632], [4.804, 3.715, 17.616], [6.773, 4.569, 23.136], [10.723, 2.819, 23.495], [1.517, 4.567, 23.13], [2.959, 1.09, 18.22], [8.534, 9.847, 17.51], [1.658, 3.347, 19.074], [5.518, 1.075, 21.558], [5.518, 8.069, 21.556], [7.922, 6.319, 23.551], [2.664, 6.32, 23.556], [5.112, 7.418, 17.218], [8.237, 8.068, 21.732], [10.765, 1.072, 21.538], [1.385, 1.222, 15.635], [9.39, 6.33, 19.862], [10.766, 8.073, 21.54], [3.24, 9.314, 15.841], [9.646, 2.715, 19.839], [6.775, 8.067, 23.135], [3.281, 7.296, 16.498], [7.921, 2.82, 23.553], [1.517, 8.07, 23.127], [4.33, 6.187, 19.92], [4.106, 9.822, 22.039], [5.477, 9.822, 23.511], [5.777, 3.422, 15.112], [2.662, 9.82, 23.56], [4.888, 1.199, 19.143], [10.006, 4.653, 17.52], [3.279, 0.729, 16.305], [6.791, 1.822, 18.812], [10.724, 6.32, 23.494], [5.477, 6.321, 23.516], [8.45, 2.057, 16.792], [4.965, 7.957, 19.218], [4.543, 9.866, 19.836], [3.34, 4.595, 19.116], [3.49, 2.348, 14.948], [10.577, 4.638, 19.488], [9.354, 2.82, 22.02], [1.281, 1.287, 19.592], [2.99, 1.072, 21.745], [10.766, 4.568, 21.542], [9.179, 9.926, 19.943], [2.992, 8.073, 21.746], [5.516, 4.574, 21.557], [1.514, 4.226, 15.102], [10.721, 9.825, 23.493], [8.237, 1.069, 21.741], [2.993, 8.036, 18.376], [8.658, 0.965, 18.674], [1.689, 2.355, 13.72], [4.074, 5.964, 14.975], [2.954, 5.348, 17.268], [7.632, 1.797, 13.203], [9.42, 10.277, 13.776], [10.454, 2.662, 16.431], [10.674, 9.414, 16.073], [1.732, 9.947, 20.012], [7.782, 4.403, 13.704], [1.92, 8.612, 12.35], [6.614, 9.025, 16.093], [10.719, 8.229, 18.289], [10.635, 1.103, 17.998], [7.14, 9.181, 11.508], [3.105, 6.386, 12.706], [5.153, 1.729, 12.991], [9.887, 8.059, 12.513]]}, "run_times": ["melt and quench of 2 cells with the learned potential PET-MAD, 64 runs (161 atoms): 1,954 to 5,116 s each on 4 vCPUs (AMD EPYC, Intel Xeon).", "r²SCAN relaxation, 128 runs (161 atoms): 110 to 1,022 s each on 16 vCPUs (AMD EPYC, Intel Xeon).", "HSE06 single point, 4 runs (161 atoms): 421 to 685 s each on 16 vCPUs (AMD EPYC, Intel Xeon)."]}